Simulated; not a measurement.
{"material": "amorphous SiO₂/largely crystalline HfO₂ with an oxide layer of 75% Tm and 25% Po", "family": "dipole layers between amorphous silica and largely crystalline hafnia", "design": {"dopant": "Po", "codopant": "Tm", "share": 75}, "added_cations_1e14_per_cm2": {"Po": 1.81, "Tm": 5.44}, "method": "Learned potentials made this structure. NEP89 quenched the two films, and PET-MAD relaxed them, and then, with every mass set to 25 u, melted the middle of the stack at 5000 K, held it at 3200 K for 4.5 ps, cooled it to 1400 K in 9 ps and then to 100 K, and relaxed it. r²SCAN in our DFT code at 500 eV (PAW, Γ point, dipole correction) then relaxed it for up to 12 steps, towards 0.12 eV/Å. Atoms tagged 0 stayed where the potentials put them, and those tagged 2 moved as one body. The undoped stacks' and crystalline oxides' values were calculated beforehand in our DFT code, with the same PAW files. A threshold shift is the vacuum step of a blank, which is the same stack with a layer of HfO₂, less this stack's. The learned potential is poor for open 4f shells, so it melted Lu in place of Tm, and only the DFT relaxation tells the two apart. There Tm is trivalent, with its 4f electrons held in the core, so their levels are left out of the gap.", "check_against_measurements": "This method missed its check: for six elements, differences between mean shifts were 0.32 V off, where 0.25 was allowed and predicting no change gives 0.44. That supports a large change's direction, and not its size. The other quantities are unchecked. No measured shift was compared for Po. No measured shift was compared for Tm.", "limits": "There is no silicon channel, gate metal or fixed charge, and the layer was put at the interface by hand. The potentials have no explicit long-range electrostatics. PET-MAD's energies favour large dipoles more than r²SCAN's do, so it probably exaggerates differences between layers. The slab's free faces can set its gap. The melt's height is fixed by an assumed volume for each oxide, which the added thickness mostly repeats.", "note": "This is one small glass. Its step scatters from glass to glass by 0.6 to 1.2 V, depending on the layer, so only the mean of many is a prediction. A state's shares are as our DFT code divides it among the atoms, and another division would give other shares.", "caution": "Some of these results are doubtful; see the notes after them.", "zero_of_the_shifts": "The blank only adds HfO₂ to HfO₂, which should shift nothing, yet its vacuum step lies 0.26 ± 0.05 V from that of the stack with no layer, for an unknown cause. So the zero of these shifts is unsure by about that much, and those from the blank were mostly more negative than the measured ones.", "threshold_shift_of_all_cells_V": {"mean": -0.529, "standard_error": 0.073, "cells": 125, "mean_from_the_stack_with_no_layer": -0.262}, "r2SCAN": {"vacuum_step_hafnia_less_silica_eV": -2.127, "slab_gap_eV": 2.13, "highest_filled_state_shares": {"Si": 0.01, "O": 0.92, "Hf": 0.0, "Tm": 0.04, "Po": 0.03}, "lowest_empty_state_shares": {"Si": 0.0, "O": 0.5, "Hf": 0.15, "Tm": 0.0, "Po": 0.35}, "threshold_shift_V": 1.276, "largest_force_left_eV_per_angstrom": 0.114, "dopants": {"Po": {"effective_coordination_number": 4.11, "oxygen_bond_angstrom": 2.102, "share_of_its_oxygens_on_Si": 0.2, "share_of_its_oxygens_on_Hf": 0.6}, "Tm": {"effective_coordination_number": 4.8, "oxygen_bond_angstrom": 2.211, "share_of_its_oxygens_on_Si": 0.45, "share_of_its_oxygens_on_Hf": 0.5}}, "Si_O_Si_bridges": 42, "oxygens_on_one_Si": 12, "O_O_bonds": 0}, "structure_from_the_learned_potentials": {"cell_angstrom": [10.5, 10.5, 29.0], "elements": "Si O Si O O O O O O Si O O O O Si Si O Si O Si O O O O Si O Si Si O O Si O O Si Si Si O O O Si O Si O O O Si Si Si Si O O O O O O O O O O O Si Si O O Si O O Si O O O O O O O Hf Hf O O Hf O O O Hf O O Hf O Hf O O Hf O Hf O O Hf Hf O O Hf O O Hf O O O O Hf Hf Hf O O O O O Hf O Hf O O O O O O O O Hf Hf O O O Hf Hf Hf O O O O O O Hf Hf O Tm O Tm O O Tm O O O O Po Tm O Tm O O O Tm Po O O", "tags": "000101000011010100011110011110011111011001010010000110010001110111100011112121111121212121212111112212112121222211122122222112111221221212221222111111111111111111111", "positions_angstrom": [[9.522, 5.212, 6.302], [1.116, 10.161, 7.512], [8.882, 2.516, 6.295], [1.209, 0.379, 12.068], [2.77, 6.05, 5.469], [7.846, 1.062, 12.764], [8.828, 3.955, 5.518], [6.67, 3.954, 8.868], [2.35, 8.626, 5.587], [1.227, 9.735, 5.923], [7.938, 8.146, 12.562], [0.64, 5.43, 11.424], [7.623, 1.512, 6.028], [4.627, 8.282, 9.987], [9.323, 7.994, 6.242], [3.237, 4.423, 9.042], [2.025, 3.406, 5.207], [4.542, 7.228, 8.752], [2.175, 1.933, 7.258], [2.6, 0.816, 11.408], [8.527, 1.079, 10.387], [0.118, 1.285, 8.928], [3.12, 2.23, 12.035], [5.944, 7.46, 7.934], [6.15, 8.318, 6.554], [3.752, 10.181, 11.654], [9.106, 7.116, 12.084], [10.056, 7.898, 9.393], [2.578, 0.823, 9.711], [8.635, 5.38, 7.67], [1.447, 2.0, 5.8], [8.415, 5.33, 16.202], [6.223, 2.176, 10.789], [6.628, 8.11, 13.538], [10.162, 9.248, 15.776], [0.29, 4.129, 10.536], [1.71, 0.561, 5.08], [4.235, 3.198, 9.41], [6.295, 2.526, 15.012], [3.375, 7.465, 6.038], [9.518, 6.581, 5.459], [7.175, 0.94, 11.287], [7.717, 8.217, 6.134], [4.11, 5.775, 9.413], [3.365, 7.484, 7.663], [2.111, 4.739, 6.183], [1.264, 6.964, 11.445], [8.258, 4.146, 8.645], [6.875, 0.624, 7.194], [3.033, 4.495, 7.479], [9.944, 7.774, 7.748], [5.332, 8.335, 12.606], [0.197, 2.933, 11.559], [5.924, 9.937, 6.646], [8.842, 2.826, 7.893], [9.796, 9.449, 9.713], [4.935, 7.755, 5.582], [0.576, 4.932, 6.682], [10.242, 9.147, 5.553], [1.073, 7.5, 9.886], [9.289, 0.358, 9.153], [5.756, 2.674, 9.321], [5.98, 1.523, 8.186], [9.034, 7.075, 10.397], [4.968, 9.208, 11.286], [9.319, 4.296, 9.86], [8.97, 5.777, 12.98], [1.67, 0.915, 8.41], [10.326, 1.927, 5.923], [8.086, 10.448, 8.039], [1.742, 4.101, 9.65], [2.696, 6.728, 12.09], [8.126, 1.333, 16.97], [9.824, 7.812, 15.114], [1.407, 4.599, 23.916], [1.337, 5.065, 18.342], [8.412, 6.044, 22.386], [0.121, 7.744, 12.324], [4.798, 1.053, 20.314], [10.14, 7.588, 19.855], [3.32, 9.02, 18.222], [8.52, 1.024, 20.184], [6.655, 2.208, 21.91], [10.203, 2.364, 19.764], [1.4, 2.155, 23.853], [4.972, 6.341, 20.061], [3.156, 3.451, 23.492], [1.406, 6.36, 20.269], [6.657, 3.458, 23.496], [3.012, 6.31, 18.292], [4.91, 9.85, 23.912], [3.056, 2.443, 19.78], [10.154, 7.451, 21.895], [8.432, 5.13, 18.26], [6.609, 4.184, 18.264], [10.152, 6.314, 18.308], [1.658, 10.335, 18.172], [4.77, 10.22, 18.837], [6.66, 10.178, 22.099], [8.413, 9.856, 23.91], [4.672, 5.035, 18.381], [3.16, 4.922, 22.1], [1.637, 4.279, 13.896], [6.74, 7.747, 19.764], [10.157, 10.177, 22.089], [4.723, 4.892, 16.426], [3.155, 2.201, 21.904], [1.578, 2.034, 16.277], [4.91, 0.792, 22.39], [10.16, 8.705, 23.478], [1.408, 0.789, 22.378], [10.149, 2.205, 21.899], [1.467, 1.071, 20.199], [10.343, 0.877, 18.252], [6.87, 9.218, 14.746], [8.408, 2.163, 23.862], [4.91, 6.04, 22.389], [9.787, 0.212, 15.04], [3.161, 8.703, 23.482], [6.67, 7.456, 21.904], [3.164, 7.449, 21.9], [3.162, 10.174, 22.092], [4.904, 4.602, 23.92], [7.034, 6.814, 18.006], [8.33, 6.305, 20.216], [1.41, 7.408, 23.848], [4.819, 3.612, 19.983], [10.159, 2.091, 16.337], [8.411, 10.448, 18.379], [8.42, 7.412, 23.861], [6.659, 4.929, 22.107], [8.529, 8.826, 19.771], [8.408, 0.796, 22.384], [1.409, 6.036, 22.382], [3.112, 7.64, 19.766], [4.903, 2.158, 23.866], [9.997, 3.556, 17.951], [4.915, 7.409, 23.859], [8.409, 4.606, 23.917], [10.159, 4.923, 22.096], [4.921, 8.788, 20.179], [6.665, 8.706, 23.488], [10.155, 3.452, 23.488], [1.411, 9.85, 23.903], [7.397, 0.859, 14.894], [6.571, 6.728, 14.415], [7.849, 7.464, 16.025], [1.187, 8.85, 19.518], [8.474, 3.655, 19.967], [6.134, 4.547, 14.927], [9.065, 9.107, 17.05], [1.24, 5.003, 16.369], [1.093, 9.474, 16.5], [3.07, 3.77, 18.134], [6.68, 2.637, 19.702], [10.107, 1.455, 12.8], [4.262, 4.282, 13.916], [2.841, 3.767, 15.716], [3.301, 1.079, 18.255], [6.543, 9.659, 18.238], [9.706, 2.952, 14.628], [10.173, 5.148, 14.593], [2.965, 4.371, 12.385], [6.317, 10.103, 10.989], [1.304, 3.617, 19.889]]}, "structure_after_r2SCAN": {"cell_angstrom": [10.5, 10.5, 29.0], "elements": "Si O Si O O O O O O Si O O O O Si Si O Si O Si O O O O Si O Si Si O O Si O O Si Si Si O O O Si O Si O O O Si Si Si Si O O O O O O O O O O O Si Si O O Si O O Si O O O O O O O Hf Hf O O Hf O O O Hf O O Hf O Hf O O Hf O Hf O O Hf Hf O O Hf O O Hf O O O O Hf Hf Hf O O O O O Hf O Hf O O O O O O O O Hf Hf O O O Hf Hf Hf O O O O O O Hf Hf O Tm O Tm O O Tm O O O O Po Tm O Tm O O O Tm Po O O", "tags": "000101000011010100011110011110011111011001010010000110010001110111100011112121111121212121212111112212112121222211122122222112111221221212221222111111111111111111111", "positions_angstrom": [[9.522, 5.212, 6.302], [1.116, 10.161, 7.512], [8.882, 2.516, 6.295], [1.21, 0.318, 12.013], [2.77, 6.05, 5.469], [7.673, 1.092, 12.756], [8.828, 3.955, 5.518], [6.67, 3.954, 8.868], [2.35, 8.626, 5.587], [1.227, 9.735, 5.923], [7.909, 8.143, 12.467], [0.601, 5.344, 11.527], [7.623, 1.512, 6.028], [4.572, 8.308, 9.945], [9.323, 7.994, 6.242], [3.237, 4.444, 9.03], [2.025, 3.406, 5.207], [4.542, 7.228, 8.752], [2.175, 1.933, 7.258], [2.596, 0.788, 11.377], [8.547, 0.999, 10.452], [0.11, 1.272, 8.936], [3.146, 2.188, 11.985], [5.944, 7.46, 7.934], [6.15, 8.318, 6.554], [3.74, 10.165, 11.667], [9.051, 7.081, 11.99], [10.05, 7.865, 9.372], [2.595, 0.807, 9.692], [8.635, 5.38, 7.67], [1.447, 2.0, 5.8], [8.538, 5.272, 15.878], [6.214, 2.188, 10.756], [6.585, 8.052, 13.423], [10.286, 9.203, 15.435], [0.293, 4.096, 10.536], [1.71, 0.561, 5.08], [4.221, 3.203, 9.401], [6.01, 2.383, 15.135], [3.375, 7.465, 6.038], [9.518, 6.581, 5.459], [7.112, 0.926, 11.249], [7.717, 8.217, 6.134], [4.135, 5.772, 9.417], [3.365, 7.484, 7.663], [2.111, 4.739, 6.183], [1.253, 6.876, 11.411], [8.258, 4.146, 8.645], [6.875, 0.624, 7.194], [3.033, 4.495, 7.479], [9.944, 7.774, 7.748], [5.283, 8.281, 12.522], [0.246, 2.845, 11.48], [5.924, 9.937, 6.646], [8.842, 2.826, 7.893], [9.831, 9.421, 9.719], [4.935, 7.755, 5.582], [0.576, 4.932, 6.682], [10.242, 9.147, 5.553], [1.042, 7.366, 9.845], [9.296, 0.321, 9.155], [5.741, 2.687, 9.291], [5.98, 1.523, 8.186], [8.977, 7.049, 10.318], [4.93, 9.202, 11.238], [9.322, 4.283, 9.864], [8.857, 5.73, 12.848], [1.67, 0.915, 8.41], [10.326, 1.927, 5.923], [8.086, 10.448, 8.039], [1.746, 4.16, 9.66], [2.699, 6.65, 12.007], [8.24, 1.337, 16.711], [9.91, 7.773, 14.803], [1.562, 4.669, 23.503], [1.548, 5.129, 17.97], [8.567, 6.114, 21.973], [0.084, 7.675, 12.238], [4.965, 1.087, 19.902], [10.304, 7.64, 19.416], [3.443, 9.161, 17.759], [8.653, 1.074, 19.813], [6.81, 2.278, 21.497], [10.368, 2.38, 19.376], [1.555, 2.225, 23.441], [5.179, 6.384, 19.722], [3.311, 3.521, 23.08], [1.54, 6.453, 19.873], [6.812, 3.528, 23.084], [3.191, 6.397, 17.936], [5.065, 9.919, 23.5], [3.244, 2.496, 19.378], [10.309, 7.521, 21.482], [8.578, 5.102, 17.95], [6.762, 4.136, 17.8], [10.301, 6.297, 17.913], [1.86, 10.544, 17.506], [4.937, 10.275, 18.387], [6.815, 10.248, 21.687], [8.568, 9.926, 23.498], [4.898, 5.122, 18.043], [3.315, 4.992, 21.688], [1.859, 4.147, 13.726], [6.835, 7.775, 19.383], [10.312, 10.247, 21.676], [4.819, 4.988, 16.092], [3.31, 2.271, 21.492], [1.633, 1.766, 16.166], [5.065, 0.862, 21.978], [10.315, 8.775, 23.066], [1.563, 0.859, 21.965], [10.304, 2.275, 21.486], [1.654, 1.155, 19.777], [10.461, 0.824, 17.927], [6.835, 9.144, 14.64], [8.563, 2.233, 23.449], [5.065, 6.11, 21.976], [9.802, 0.171, 14.773], [3.316, 8.773, 23.07], [6.825, 7.526, 21.491], [3.319, 7.519, 21.487], [3.317, 10.244, 21.679], [5.059, 4.671, 23.508], [7.09, 6.76, 17.671], [8.484, 6.332, 19.811], [1.564, 7.478, 23.435], [5.018, 3.664, 19.621], [10.169, 2.053, 16.049], [8.597, 10.389, 18.094], [8.575, 7.482, 23.448], [6.814, 4.999, 21.694], [8.654, 8.847, 19.474], [8.563, 0.866, 21.971], [1.564, 6.105, 21.969], [3.153, 7.809, 19.324], [5.058, 2.228, 23.454], [10.039, 3.492, 17.597], [5.07, 7.479, 23.446], [8.564, 4.676, 23.505], [10.314, 4.992, 21.684], [5.006, 8.843, 19.733], [6.82, 8.776, 23.076], [10.31, 3.522, 23.076], [1.566, 9.919, 23.49], [7.225, 0.79, 14.826], [6.565, 6.663, 14.263], [7.985, 7.401, 15.745], [1.313, 8.91, 19.0], [8.587, 3.68, 19.632], [6.333, 4.448, 14.779], [9.291, 9.039, 16.795], [1.386, 4.812, 16.059], [1.274, 9.433, 15.999], [3.276, 3.846, 17.786], [6.831, 2.644, 19.304], [10.007, 1.317, 12.598], [4.51, 4.172, 13.652], [3.114, 3.596, 15.475], [3.575, 1.213, 17.806], [6.717, 9.628, 17.861], [9.765, 2.924, 14.344], [10.348, 5.067, 14.22], [3.144, 4.298, 12.217], [6.277, 10.091, 10.924], [1.445, 3.681, 19.468]]}, "notes_on_the_results": {"known_limit": "Where our DFT code holds a lanthanide's 4f shell in the core, it uses pslibrary's PAW files with an added f projector. That projector was set by agreement with VASP, so a repeat in VASP isn't wholly independent. "}, "run_times": ["melt and quench of 2 cells with the learned potential PET-MAD, 64 runs (165 atoms): 2,279 to 7,648 s each on 4 vCPUs (AMD EPYC, Intel Xeon).", "r²SCAN relaxation in our DFT code, 127 runs (165 atoms): 363 to 1,879 s each on 16 vCPUs (AMD EPYC, Intel Xeon).", "HSE06 single point in our DFT code, 4 runs (165 atoms): 775 to 1,304 s each on 16 vCPUs (AMD EPYC, Intel Xeon)."]}